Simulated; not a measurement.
{"formula": "KLi6TaO6", "space_group": "R-3m", "property": "Seebeck coefficient against doping and temperature", "of": {"carriers": "holes"}, "method": {"name": "Boltzmann equation at a constant relaxation time, on r²SCAN's bands with spin–orbit coupling", "program": "The DFT code and BoltzTraP2 26.3.1", "known_error": "In our only tests with gaps over 1 eV in r²SCAN, on three oxides and TiCoSb, whose gaps reach 2.2 eV, it fell short of all 14 measured coefficients, typically by a third."}, "notes": ["BoltzTraP2 interpolated the bands from 64 k-points that symmetry leaves distinct, and misses further points near the edges by about 1 meV.", "Each mass is that of one parabolic band with as many holes and the same conductivity or Seebeck coefficient.", "The values without an axis are for grains of all orientations side by side.", "While one sign of carrier conducts, the coefficient depends on how the relaxation time changes with energy, and not on its length. The second set of values has scattering in proportion to the density of states, which in doped crystals missed measurements by more, nearly always falling short, and sometimes had the wrong sign.", "Doping only moves the Fermi level in the static crystal's bands, which is crude at 10²¹ per cm³. Phonon drag and polarons are left out, and whether the crystal can be so doped or so heated isn't calculated.", "The remaining notes are on the crystal's structure and ground state.", "In a wide-gap oxide of Ti, V, Nb, Ta, Mo or W, the gap in r²SCAN is typically 0 to 15% below the measured edge of absorption, by our tests."], "structure": {"cell": {"a": 8.191, "c": 7.188}, "sites": [["K", "3a", 0, 0, 0], ["Li", "18g", 0.3441, 0, 0.5], ["Ta", "3b", 0, 0, 0.5], ["O", "18h", 0.1187, 0.8813, 0.6531]], "relaxed_in": "r²SCAN", "starting_structure": "a calculated one from the Materials Project"}, "values": {"net_doping_per_cm3": [1e+18, 1e+19, 1e+20, 1e+21], "seebeck_coefficient_microvolt_per_K": {"300 K": [591, 394, 204, 78], "600 K": [712, 514, 321, 166], "900 K": [803, 604, 409, 231]}, "seebeck_coefficient_with_scattering_by_density_of_states_microvolt_per_K": {"300 K": [536, 339, 153, 2], "600 K": [624, 426, 231, 55], "900 K": [692, 494, 297, 113]}, "seebeck_coefficient_by_axis_microvolt_per_K": {"a": {"300 K": [589, 392, 201, 65], "600 K": [697, 499, 306, 147], "900 K": [784, 586, 390, 213]}, "c": {"300 K": [603, 406, 220, 125], "600 K": [769, 571, 379, 220], "900 K": [856, 657, 461, 274]}}, "conductivity_over_relaxation_time_1e18_per_ohm_m_s": {"300 K": [0.014, 0.14, 1.4, 11], "600 K": [0.011, 0.11, 1.1, 9.0], "900 K": [0.0082, 0.082, 0.8, 7.2]}, "conductivity_over_relaxation_time_by_axis_1e18_per_ohm_m_s": {"a": {"300 K": [0.018, 0.18, 1.7, 13], "600 K": [0.013, 0.13, 1.3, 10], "900 K": [0.009, 0.09, 0.89, 7.6]}, "c": {"300 K": [0.0063, 0.063, 0.63, 6.8], "600 K": [0.0067, 0.067, 0.67, 7.0], "900 K": [0.0064, 0.064, 0.64, 6.4]}}, "fermi_level_below_the_valence_band_top_eV": {"300 K": [-0.11, -0.05, 0.02, 0.14], "600 K": [-0.29, -0.17, -0.05, 0.1], "900 K": [-0.51, -0.34, -0.16, 0.04]}, "conductivity_mass_in_electron_masses": {"300 K": [2.0, 2.0, 2.1, 2.6], "600 K": [2.5, 2.5, 2.6, 3.1], "900 K": [3.5, 3.5, 3.5, 3.9]}, "seebeck_mass_in_electron_masses": {"300 K": [2.1, 2.1, 2.1, 2.7], "600 K": [2.7, 2.7, 2.8, 3.5], "900 K": [3.7, 3.7, 3.7, 4.2]}, "highest_power_factor_over_relaxation_time_1e10_W_per_m_K2_s": {"300 K": 6.5, "600 K": 25, "900 K": 38}, "doping_at_that_power_factor_per_cm3": {"300 K": 1e+21, "600 K": 1e+21, "900 K": 1e+21}, "seebeck_coefficient_at_that_power_factor_microvolt_per_K": {"300 K": 78, "600 K": 166, "900 K": 231}, "with_a_coefficient_of_at_least_100_microvolt_per_K": {"highest_power_factor_over_relaxation_time_1e10_W_per_m_K2_s": {"300 K": 6.3}, "doping_at_that_power_factor_per_cm3": {"300 K": 3e+20}, "seebeck_coefficient_at_that_power_factor_microvolt_per_K": {"300 K": 138}}, "gap_of_these_bands_eV": 4.94}, "ground_state": {"method": "r²SCAN", "program": "dft", "energy_above_hull_meV_per_atom": 0, "magnetic_order": "none"}, "notes_on_the_results": {"notes": ["The bands have a gap of 4.94 eV, against a gap of 5.03 eV without spin–orbit coupling.", "Within 0.3 eV of their top, the valence bands have maxima at Γ (one valley), at Γ (one valley, 0.14 eV lower) and at Γ (one valley, 0.20 eV lower).", "The highest power factor is sought among the dopings of 10¹⁷ to 10²¹ per cm³ that give the coefficient the carriers' own sign, and leave the Fermi level within 0.5 eV of the gap. At 300, 600 and 900 K it is still rising at one of those limits. At 300 K its coefficient is under 100 μV/K in size, so the carriers' own conduction of heat would leave a poor thermoelectric."]}, "run_times": {"this_property": ["r²SCAN+SOC single point with band energies, 2 runs (14 atoms, 80 k-points): 9 s (bands at 44 k-points) and 10 s (bands at 60 k-points) on 16 vCPUs (AMD EPYC).", "BoltzTraP2, band interpolation and Boltzmann transport (14 atoms, 11 bands, 64 irreducible k-points): 6 s on 4 vCPUs (Intel Xeon).", "BoltzTraP2, band interpolation and search for valleys (14 atoms, 11 bands, 64 irreducible k-points): 2 s on 4 vCPUs (Intel Xeon).", "Together these used 5.6 vCPU-minutes."]}}